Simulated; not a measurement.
{"formula": "Ni8GaAs2", "space_group": "Immm", "property": "relaxed structure and formation energy", "method": {"name": "r²SCAN", "program": "dft", "known_error": "On alloys and other crystals with few anions or none in our tests, it missed measured formation enthalpies by 0.05 eV per atom and volumes by 1.5% on average. Its competing phases and elements may have used any of our builds. Put on one zero, their energies agreed within 0.13 meV per atom in nine of ten, but about one magnetic run in fifty ended in another state."}, "notes": ["A learned potential took the relaxation's first steps, and DFT finished it. No distortion of lower symmetry was looked for, except any that an order of spins or orbitals brings, so the crystal may be unstable against one.", "The hull is built from a list of measured and predicted phases of these elements, in the same method. Most of those were relaxed by a learned potential and then loosely by DFT, which in a few left the potential's cell as it was.", "In our tests the cohesive energies of 22 transition metals missed by 0.4 eV per atom on average, and a compound carries its elements' errors in proportion.", "The states at the Fermi level are averaged over about 0.1 eV.", "A label such as Ni1 counts that element's sites, in the structure's order.", "Our list of phases has no other structure of this formula, so none was compared."], "values": {"formation_energy_eV_per_atom": -0.215, "energy_above_hull_meV_per_atom": 36, "cohesive_energy_eV_per_atom": 4.38, "band_gap_eV": 0.0, "states_at_fermi_level_per_eV_per_atom": 0.48, "unenhanced_sommerfeld_coefficient_mJ_per_K2_per_mol_of_atoms": 1.14, "density_g_per_cm3": 8.94, "volume_Å3_per_atom": 11.63, "magnetic_order": "none", "dimensions_of_bonding": 3, "is_polar": false, "nearest_neighbours_Å": {"Ni–As": 2.36, "Ni–Ga": 2.44}, "neighbours": {"Ni1": "2 As at 2.36 Å, 7 Ni (2 at 2.50, 4 at 2.56 and 1 at 2.75 Å) and 2 Ga at 2.61 Å", "Ni2": "2 Ga at 2.44 Å, 8 Ni (4 at 2.50 and 4 at 2.51 Å) and 2 As at 2.61 Å [2 more As at 3.26 Å]", "Ni3": "3 As (2 at 2.36 and 1 at 2.45 Å), 1 Ga at 2.50 Å and 7 Ni at 2.50 to 2.59 Å", "Ga": "12 Ni (4 at 2.44, 4 at 2.50 and 4 at 2.61 Å) [cuboctahedron]", "As": "10 Ni (6 at 2.36, 2 at 2.45 and 2 at 2.61 Å)"}, "shortest_distances_of_other_pairs_Å": {"Ga–Ga": 3.62}, "lowest_mixture_of_other_formulas": [{"formula": "Ni5GaAs", "space_group": "P4/mmm", "share_of_atoms": 0.636, "formation_energy_eV_per_atom": -0.284, "structure_is_by_analogy": true}, {"formula": "Ni12As5", "space_group": "I4/m", "share_of_atoms": 0.309, "formation_energy_eV_per_atom": -0.224, "structure_is_by_analogy": true}, {"formula": "Ni", "share_of_atoms": 0.054}], "energy_above_that_mixture_meV_per_atom": 36}, "structure": {"cell": {"a": 3.615, "b": 6.503, "c": 10.886}, "sites": [["Ni", "4g", 0, 0.2884, 0], ["Ni", "4i", 0, 0, 0.1512], ["Ni", "8l", 0, 0.2331, 0.3343], ["Ga", "2b", 0, 0.5, 0.5], ["As", "4j", 0.5, 0, 0.3242]], "relaxed_in": "r²SCAN", "before_relaxation": {"source": "a calculated one from the Alexandria database", "space_group": "Immm", "cell": {"a": 3.67, "b": 6.565, "c": 10.996}, "sites": [["Ni", "4g", 0, 0.2919, 0], ["Ni", "4i", 0, 0, 0.1495], ["Ni", "8l", 0, 0.231, 0.3347], ["Ga", "2b", 0, 0.5, 0.5], ["As", "4j", 0.5, 0, 0.3222]]}}, "notes_on_the_results": {"notes": ["Through its 2 As, Ni1 shares an edge with 1 Ni, and corners with 16 Ni (Ni–As–Ni 66 to 171°). Through its 2 As, Ni2 shares edges with 2 Ni, and corners with 14 Ni (Ni–As–Ni 59 to 126°). Through its 3 As, Ni3 shares edges with 4 Ni, and corners with 19 Ni (Ni–As–Ni 59 to 175°). That count leaves out Ga.", "The formation energy is relative to ferromagnetic fcc Ni, α-Ga and black As (not its usual form).", "The relaxed crystal is itself among the listed phases, one from Alexandria.", "No lower state came from starting with parallel spins."]}, "run_times": {"relaxation_and_ground_state": ["The learned potential PET-OMat, first guess at the structure, which DFT may not use (11 atoms): 12 s on 4 vCPUs (AMD EPYC).", "r²SCAN single point, 5 runs (11 atoms): from 13 s (240 k-points, light settings) to 34 s (768 k-points) on 4 vCPUs (AMD EPYC), summing to 1.8 min.", "r²SCAN relaxation (11 atoms, 300 k-points, 6 steps): 12 s on 16 vCPUs (AMD EPYC).", "r²SCAN single point with band energies (11 atoms, 432 k-points, bands at 281 k-points): 16 s on 16 vCPUs (AMD EPYC).", "Together these used 15 vCPU-minutes."]}}